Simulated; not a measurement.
{"property": "adsorption energy", "adsorbate": "SiI4", "adsorbate_name": "silicon tetraiodide", "adsorbate_formula": "I4Si", "surface": "bare Cu(111)", "series": ["Adsorption of the compounds SiX4 on bare Cu(111), changing the ligands", "Adsorption of the compounds MI4 on bare Cu(111), changing the central atom M", "Adsorption of SiI4 on the close-packed faces of bare metals, changing the metal", "Adsorption of SiI4 on the metals, nitrides and oxides that meet in selective deposition, changing the surface"], "definition": "The energy of the slab with one adsorbate, less those of the relaxed clean slab and the free adsorbate, so that a negative one means binding. It has no zero-point, thermal or spin–orbit term.", "method": "Plane-wave PAW DFT, with a dipole correction and Gaussian smearing of 0.2 eV, extrapolated to none. r²SCAN+rVV10 relaxed the slabs at a cutoff of 570 eV with a shifted 2×2 mesh, and their energies are single points with a shifted 4×4 mesh. rev-vdW-DF2 and vdW-DF2 each relaxed the lowest structure and its references again, with no search of its own (so a looser form may be lower in it) and with the slab scaled to its own lattice, at 510 eV (570 for vdW-DF2). The free adsorbate is in a box, at Γ with 0.01 eV of smearing. The DFT code's cutoffs are the middle of a smooth edge, and its single points have its search for lower electronic states. The slab's runs have no spin.", "slab": "The slab was cut from the bulk crystal, with 4 atomic layers. The lowest 2 are held at the bulk's places. Its cell has 64 Cu, and one adsorbate on one side, which is 1.14 per nm².", "search": "The learned potential PET-MAD with D3 and another learned potential proposed poses from 208 starts and 48 further moves. DFT took a few steps in 12 trials, and went on to relax 7. The search was for the whole molecule, and didn't look for its reactions, whose products may lie much lower. Starts were put in contact, so a barrier may lie between the gas and a structure here.", "known_errors": "Against 21 measured energies of atoms, CH₃, CO and NO on late transition metals, most at a higher coverage than ours, r²SCAN+rVV10 failed our check. It missed them by 0.55 eV on average (23% of their mean), always binding too strongly, and changes between like cases by 0.14 eV (38%). The other methods' errors in the energies were 20% in rev-vdW-DF2, 8% in vdW-DF2 and 8% in RPBE. For CO and NO alone r²SCAN+rVV10's error was 51%, and it put CO on another site on 4 of 5 metals where it is measured on top. None of those adsorbates had Si. Against the RPA on its own structures, on Cu, Ru, Mo and TiN, r²SCAN+rVV10 bound molecules more strongly by 0.42 eV on average (44%, in 38 cases), and atoms and radicals by 0.45 eV (12%, in 17). rev-vdW-DF2 did so by 21% and 13%. In 70 random cases, two searches that were at least as thorough as this one differed by over 0.05 eV in five (by up to 1.2 eV, or about 50%), and in a sixth only one of them found a minimum with the molecule whole. So a lower structure is missed in a few per cent or more. In 25 cases, 1.3 to 2 times the area moved the energy by 0.02 eV on average (1%), and 0.19 at most. On ten metallic faces two more held layers moved CO's and O's energies by 0.06 eV on average (2%), and by 0.13 at most.", "outcome": "No start stayed whole when DFT relaxed it, even one that began with no bond to the surface, so there is no value for the whole adsorbate. The rest is for the lowest product of those starts or of the same at other sites, which needn't be the lowest that there is.", "energy_of_that_product_eV": {"r²SCAN+rVV10": -4.54, "rev-vdW-DF2": -3.76, "vdW-DF2": -2.37}, "agreement": "The 3 functionals agree on the sign. They span 2.17 eV, or 48% of r²SCAN+rVV10's value.", "in_r²SCAN+rVV10": {"geometry": {"about": "A bond here is a distance within 0.4 Å of the sum of two covalent radii, or 0.3 Å with H.", "binding": "It is split into ISi (bonded to the surface's Cu) and 3 × I (bonded to the surface's Cu). Within the adsorbate 3 I–Si bonds opened.", "bonds_to_the_surface": {"adsorbate Si (which had bonds to 4 I) to surface Cu": {"ang": [2.24, 2.24, 2.24], "bond_index_ICOBI": [0.4, 0.4, 0.4]}, "adsorbate I (which had bonds to 1 Si) to surface Cu": {"ang": [2.66, 2.66, 2.66, 2.66, 2.66, 2.67, 2.67, 2.67, 2.67], "bond_index_ICOBI": [0.19, 0.19, 0.19, 0.19, 0.19, 0.19, 0.19, 0.19, 0.19]}}, "height_of_its_lowest_Si_over_the_outermost_Cu_ang": 1.64, "its_most_changed_bonds_free_and_adsorbed_ang": {"I–Si": [[2.438, 2.435]]}, "largest_move_in_the_slab_but_for_H_ang": {"Cu": 0.05}, "shortest_distance_to_its_periodic_images_ang": 5.0}, "rVV10's_term_within_the_whole_eV": -0.98, "bader_charges_e": {"net_on_the_adsorbate's_atoms": -0.68, "at_its_closest_bonds_before_and_after": {"adsorbate Si (which had bonds to 4 I)": [2.04, 0.73], "adsorbate I (which had bonds to 1 Si)": [-0.51, -0.3], "surface Cu": [-0.03, -0.13]}}, "dipole_of_the_free_adsorbate_debye": 0.02, "work_function_clean_and_covered_eV": [4.93, 4.71], "d_band_centre_of_the_clean_site_from_the_fermi_level_eV": {"Cu": -2.6}, "structure": {"about": "In Å, from the slab's nearest atom, with z along the outward normal.", "cell_ang": [[10.07, 0.0, 0.0], [-5.035, 8.721, 0.0], [0.0, 0.0, 27.0]], "adsorbate": ["Si -1.29 -0.76 1.67", "I 3.72 -0.77 2.28", "I 1.23 -5.09 2.28", "I -1.18 -0.80 4.11", "I 1.20 3.62 2.28"], "nearest_atoms_of_the_slab": ["Cu 0.00 0.00 0.00", "Cu -1.30 -2.25 0.00", "Cu -2.59 -0.01 0.01", "Cu -0.05 4.34 0.04", "Cu 3.74 -2.22 0.05", "Cu 2.49 -4.38 0.05", "Cu -0.05 -4.39 0.06", "Cu 2.47 -0.02 0.06", "Cu 1.23 2.15 0.06", "Cu 2.49 4.33 0.06", "Cu 5.01 -0.02 0.06", "Cu 1.22 -6.58 0.06", "Cu 1.20 -2.19 0.02", "Cu -1.29 2.12 0.02", "Cu -3.78 -2.20 0.02", "Cu -1.29 -6.57 -0.03"]}}, "as_the_other_functionals_relaxed_it": {"rev-vdW-DF2": {"lattice_longer_by_percent": 1.3, "bond_from_its_Si_to_Cu_ang": 2.26}, "vdW-DF2": {"lattice_longer_by_percent": 5.4, "bond_from_its_Si_to_Cu_ang": 2.31}}, "orbital_levels_from_the_vacuum_eV": {"about": "An empty level within 1.2 eV of the vacuum is left out.", "r²SCAN+rVV10": {"free_adsorbate": {"highest_filled": -6.88, "lowest_empty": -3.25}}}, "runs_below": "They are those on the slab with its adsorbate, and any that ran out of memory. The references' had like inputs, and are left out with their warnings. The first steps were stopped after six on purpose, which the DFT code can call a failure.", "run_times": ["relaxations with a learned potential, and not DFT (69 atoms): 36 s on one shared H100.", "search for poses with the learned potential PET-MAD-S 1.6.0 and D3 (69 atoms): 1,447 s on 16 vCPUs (AMD EPYC).", "r²SCAN+rVV10 first steps from several poses in the DFT code, 4 runs (69 atoms): 427 to 619 s each on 8 vCPUs (AMD EPYC).", "r²SCAN+rVV10 relaxation, 5 runs (69 atoms): 69 to 1,207 s each on 8 vCPUs (AMD EPYC, Intel Xeon).", "r²SCAN+rVV10 single point, 2 runs (69 atoms): 295 to 623 s each on 16 vCPUs (AMD EPYC, Intel Xeon).", "rev-vdW-DF2 relaxation (69 atoms): 116 s on 8 vCPUs (AMD EPYC).", "rev-vdW-DF2 single point (69 atoms): 64 s on 16 vCPUs (AMD EPYC).", "vdW-DF2 relaxation (69 atoms): 183 s on 8 vCPUs (Intel Xeon).", "vdW-DF2 single point (69 atoms): 113 s on 16 vCPUs (AMD EPYC)."]}